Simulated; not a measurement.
{"formula": "TlTcCl4", "space_group": "P-1", "property": "orbital make-up of the electronic states", "method": {"name": "r²SCAN+rVV10, with Löwdin's projections of the states", "program": "our DFT code", "known_error": "In our tests on 61 crystals, our DFT code and VASP agreed within 0.05 eV on a centre and 1 point on a share nine times in ten, but another choice of orbitals often changes a share by 10 to 60% of itself, and typically moves a centre by 0.1 eV, or by 0.3 for an early metal's d and 0.7 for a metal's p."}, "notes": ["Our DFT code projects the states on free atoms' orbitals, made orthogonal by Löwdin's method, and our own script averages over energy, so counts and shares are approximate.", "A shell's centre is the mean energy of the middle 80% of its filled states, over all its element's atoms, and its marks are the means around their 10% and 90% points. Its count includes its share of the bonds, so a formally empty shell has one too.", "Energies are from the valence-band top, and states are counted down to −12 eV, or −17 for Tl 6s, Tl 6p and Cl 3p. A shell may have gaps between its marks, so its centre is a mean and needn't be a level. Weight in a distant band can pull a mark far out, and the centre too.", "The shares of the highest filled and the lowest empty state are means over any states that are degenerate with them. Those within 0.3 eV can differ, since a flatter band nearby can outweigh that state.", "The rest of the states lies in shells that aren't named, such as most elements' outer s, or in no orbital, as between the atoms. Most metals' empty p shells aren't projected on, so their neighbours' counts and shares take in part of that weight.", "These states are calculated without spin–orbit coupling, which would split Tl 6p.", "The remaining notes are on the crystal's structure and ground state.", "Without a U, the gap in r²SCAN+rVV10 of a compound with moments on an open d shell can be several times too narrow.", "r²SCAN+rVV10 can choose the wrong magnetic order, or give one to a crystal that really has none."], "structure": {"cell": {"a": 6.346, "b": 7.611, "c": 8.165, "alpha": 116.26, "beta": 97.57, "gamma": 108.95}, "sites": [["Tl", "2i", 0.0015, 0.2754, 0.0416], ["Tc", "2i", 0.007, 0.1418, 0.495], ["Cl", "2i", 0.2588, 0.7689, 0.3555], ["Cl", "2i", 0.2821, 0.0055, 0.7985], ["Cl", "2i", 0.2816, 0.2047, 0.3407], ["Cl", "2i", 0.301, 0.4351, 0.781]], "relaxed_in": "r²SCAN+rVV10", "starting_structure": "a calculated one from the Alexandria database"}, "values": {"filled_shells": {"Tl 6s": {"electrons_per_atom": 1.9, "centre_eV": -3.35, "lower_mark_eV": -5.3, "upper_mark_eV": -0.6}, "Tl 6p": {"electrons_per_atom": 0.8, "centre_eV": null, "lower_mark_eV": null, "upper_mark_eV": -1.5}, "Tc 4d": {"electrons_per_atom": 5.4, "centre_eV": -3.23, "lower_mark_eV": -4.8, "upper_mark_eV": -0.7}, "Cl 3p": {"electrons_per_atom": 5.3, "centre_eV": -2.6, "lower_mark_eV": -4.6, "upper_mark_eV": -1.0}}, "shares_within_0.3_eV_of_the_valence_band_top_percent": {"Cl 3p": 48, "Tc 4d": 38, "Tl 6s": 11, "Tl 6p": 2, "the rest": 1}, "shares_within_0.3_eV_of_the_conduction_band_bottom_percent": {"Tc 4d": 73, "Cl 3p": 21, "Tl 6p": 3, "Tl 6s": 2, "the rest": 2}, "shares_of_the_highest_filled_state_percent": {"Cl 3p": 48, "Tc 4d": 39, "Tl 6s": 10, "Tl 6p": 2, "the rest": 1}, "shares_of_the_lowest_empty_state_percent": {"Tc 4d": 73, "Cl 3p": 16, "Tl 6p": 7, "Tl 6s": 1, "the rest": 3}}, "ground_state": {"method": "r²SCAN+rVV10", "program": "our DFT code", "energy_above_hull_meV_per_atom": 65, "magnetic_order": "antiferromagnetic"}, "notes_on_the_results": {"notes": ["Part of Tl 6p lies far down, among the s bands, which pull its lower mark down to −15.1 eV, and can pull its centre too, which comes out at −5.66 eV, so neither is given as a value."]}, "run_times": {"this_property": ["Our DFT code, r²SCAN+rVV10 single point with density of states (24 atoms, 48 k-points, 384-point k-mesh for the density of states, spin-polarised): 6.2 min on 16 vCPUs (Intel Xeon)."]}}